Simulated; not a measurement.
{"formula": "V6O13", "space_group": "C2/m", "property": "the elastic constants, and the bulk, shear and Young's moduli", "method": {"name": "small strains, starting from the crystal as relaxed in MS2", "program": "VASP 6.6.1", "run_in": "MS2", "as_run": ["VASP strained the relaxed crystal, in MS2."], "in_general": "The cell is strained slightly along each independent direction, its atoms are relaxed, and the elastic constants are read from the stresses, in the ground state's own method and magnetic order. The moduli are Hill's means for a dense polycrystal at 0 K. They say how a perfect crystal gives at first, and nothing of when it yields or breaks. Our DFT code, VASP or ABINIT gives the forces and stresses, and our own scripts fit the constants to them. Outside our DFT code they also relax the atoms, and they correct VASP's stress for its cutoff.", "caveats": ["The ground state's runs didn't search the filling of the open d or f shell, so a state of lower energy, perhaps with a gap, may have been missed."]}, "notes": ["VASP strained the relaxed crystal, in MS2."], "structure": {"cell": {"a": 11.888, "b": 3.668, "c": 10.117, "beta": 100.76}, "sites": [["V", "4i", 0.0872, 0, 0.6372], ["V", "4i", 0.1478, 0, 0.0011], ["V", "4i", 0.2125, 0, 0.3644], ["O", "2a", 0, 0, 0], ["O", "4i", 0.0615, 0, 0.4078], ["O", "4i", 0.1137, 0, 0.8029], ["O", "4i", 0.1775, 0, 0.1987], ["O", "4i", 0.249, 0, 0.591], ["O", "4i", 0.3196, 0, 0.9993], ["O", "4i", 0.3806, 0, 0.3865]], "relaxed_in": "MS2", "starting_structure": "a measured one from the Crystallography Open Database"}, "values": {"bulk_modulus_in_GPa": null, "shear_modulus_in_GPa": null, "Young's_modulus_in_GPa": null}, "notes_on_the_results": {"notes": ["Stiffness: no result. A strained cell's calculation didn't finish."]}, "run_times": {"this_calculation": ["The learned potential PET-OMat, finite-difference Hessian to precondition DFT's relaxation, 5 runs (19 atoms): 12 to 14 s each on 4 vCPUs, summing to 66 s.", "VASP, MS2 relaxation in a fixed cell for the elastic constants, 2 runs (19 atoms, 1,350 k-points, spin-polarised): 3.8 h (6 steps) and 4.5 h (5 steps) on 32 vCPUs.", "VASP, MS2 relaxation in a fixed cell for the elastic constants, unfinished (19 atoms, 1,350 k-points, spin-polarised): 5.0 h on 32 vCPUs (AMD EPYC).", "Together these used 423 vCPU-hours."]}}